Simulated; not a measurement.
{"formula": "CaCu", "space_group": "P6_3/mmc", "property": "electric field gradients and quadrupole couplings", "method": {"name": "r²SCAN+rVV10", "program": "dft", "known_error": "In our tests on 74 crystals, 83 quadrupole couplings of various elements lay typically 10% from the measured ones, and within 25% four times in five, though small ones can be far off."}, "notes": ["The gradients are for atoms at rest. Vzz is the tensor's principal value of largest size. A coupling is the size of eQVzz/h, for the isotope's tabulated quadrupole moment Q (Stone, IAEA, INDC(NDS)-0833, 2021). A site's number counts its element's sites in the structure's order."], "caution": "Some of these results are doubtful; see the notes after them.", "values": {"sites": {"Ca": {"Vzz_1e21_V_per_m2": -0.16, "asymmetry": 0.0, "isotope": "43Ca", "quadrupole_coupling_size_MHz": 0.155, "highest_NQR_line_MHz": 0.033}, "Cu1": {"Vzz_1e21_V_per_m2": 4.25, "asymmetry": 0.0, "Vzz_axis": "along c", "isotope": "63Cu", "quadrupole_coupling_size_MHz": 22.6, "highest_NQR_line_MHz": 11.3}, "Cu2": {"Vzz_1e21_V_per_m2": 4.24, "asymmetry": 0.0, "Vzz_axis": "along c", "isotope": "63Cu", "quadrupole_coupling_size_MHz": 22.5, "highest_NQR_line_MHz": 11.3}}}, "structure": {"cell": {"a": 4.133, "c": 14.166}, "sites": [["Ca", "4f", "1/3", "2/3", 0.6192], ["Cu", "2b", 0, 0, 0.25], ["Cu", "2c", "1/3", "2/3", 0.25]], "relaxed_in": "r²SCAN+rVV10", "starting_structure": "a calculated one from the Alexandria database"}, "ground_state": {"method": "r²SCAN+rVV10", "program": "dft", "energy_above_hull_meV_per_atom": 13, "magnetic_order": "none"}, "notes_on_the_results": {"notes": ["By Löwdin's projections, Cu1's d orbitals hold 9.79 electrons, and dxy + dx²−y² − (dxz + dyz)/2 − dz² is −0.01, with z along the axis of Vzz; Cu2's d orbitals hold 9.78 electrons, and dxy + dx²−y² − (dxz + dyz)/2 − dz² is −0.01, with z along the axis of Vzz. These counts move charge from anions to cations, so they compare only between sites with like neighbours, and to about 0.03 electron. A positive imbalance makes Vzz more positive, but uneven p orbitals, which aren't counted, often outweigh it.", "At Ca, a coarser mesh of k-points may change the gradient by up to a quarter, or by 0.04 × 10²¹ V/m² where it is small.", "The remaining notes are on the crystal's structure and ground state.", "The crystal lies 13 meV per atom above another structure of this formula, one from the Materials Project in space group Pnma."]}, "run_times": {"this_property": ["r²SCAN+rVV10 single point with electric field gradients, 2 runs (8 atoms): 7 s (1,280 k-points) and 20 s (2,400 k-points) on 16 vCPUs (Intel Xeon).", "r²SCAN+rVV10 single point (8 atoms, 576 k-points): 41 s on 4 vCPUs (Intel Xeon).", "Together these used 9.9 vCPU-minutes."]}}